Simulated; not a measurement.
{"material": "Mo₀.₇₅W₀.₂₅Te₂ on WSe₂", "family": "stacked monolayers of transition-metal dichalcogenides", "design": {"first": "WSe2", "second": "Mo0.75W0.25Te2"}, "what": "The band offsets of one monolayer on another. The barrier for an electron is the second sheet's conduction edge less the first's, and for a hole the first's valence edge less the second's. Where a sheet's two faces are of different elements, the one named last faces the other sheet. A polar sheet's free structure may be given either way up. No sheet's stability was tested. Structures are Cartesian, in Å.", "method": "Each free sheet is relaxed in r²SCAN+rVV10 within its structure type, after a rough relaxation in PBEsol. Its band edges against the vacuum are HSE06's, with r²SCAN's shift by spin–orbit coupling. A slightly strained common cell, relaxed in r²SCAN+rVV10, adds the dipole that joining makes. It stands for a twisted or incommensurate stack, on which the spacing and binding depend. The sheets' mixing of states and screening of each other are left out, as are excitons, and an alloy is one ordered cell. All is in VASP, without spin polarisation.", "check_against_measurements": {"summary": "Five measured barriers for electrons, all between dichalcogenides of Mo, W or Pt, were missed by 0.07 eV on average, and the difference between two that share a sheet by 0.13 eV, against 0.29 for predicting no change. Three are differences of excitons' energies that neglect their binding, so are probably too small (Baranowski 2017, Catanzaro 2023, Zhao 2024), one is converted from a valence offset (Li 2021, with Goryca 2019's gaps), and the only one from tunnelling spectra was missed by 0.26 eV (Zhang 2025). No polar sheet, no sheet of Zr, Hf or Pd, and no gap or binding energy was checked.", "properties": {"barrier for electrons": {"bar": "missed, with only five measured junctions and four independent changes, where it asks for six of each (their error in a change was 0.13 eV, against 0.29 for predicting none)", "least_change_taken_as_resolved": "0.3 eV"}}, "failed": {"barrier for holes": "an error in a change of 1.12 eV, against a bar of 0.35 and 1.07 for predicting no change, mostly through three doubtful measurements among nine"}}, "warnings": ["The telluride alloy is in its prismatic form. Grown crystals with over about 8% of W are distorted semimetals instead (Rhodes et al., arXiv:1610.02480)."], "caution": "Some of these results are doubtful; see the notes after them.", "first": {"name": "WSe2", "formula": "WSe2", "structure_type": "trigonal prisms, like MoS₂", "edges_against_the_facing_vacuum_eV": {"r2SCAN": {"valence": -5.308, "conduction": -3.622}, "HSE06": {"valence": -5.493, "conduction": -3.472}, "HSE06_with_spin_orbit_shift": {"valence": -5.248, "conduction": -3.527}}, "edges_in_this_cell's_zone": ["K", "K"], "gap_eV": 1.72, "least_direct_gap_eV": 1.72, "vacuum_rise_from_far_to_facing_side_eV": -0.0, "before_relaxing": {"symbols": ["Se", "W", "Se"], "cell": [[3.3667, 0.0, 0.0], [-1.68335, 2.915648, 0.0], [0.0, 0.0, 17.362545]], "positions": [[-0.0, 1.943765, 7.0], [0.0, 0.0, 8.681272], [-0.0, 1.943765, 10.362545]]}, "relaxed": {"symbols": ["Se", "W", "Se"], "cell": [[3.304491, 0.0, 0.0], [-1.652245, 2.861773, 0.0], [0.0, 0.0, 17.333978]], "positions": [[-0.0, 1.907849, 7.0], [-0.0, 0.0, 8.666989], [-0.0, 1.907849, 10.333978]]}}, "second": {"name": "Mo0.75W0.25Te2", "formula": "Mo3WTe8", "structure_type": "trigonal prisms, with the metals ordered in a 2×2 cell", "edges_against_the_facing_vacuum_eV": {"r2SCAN": {"valence": -4.986, "conduction": -3.826}, "HSE06": {"valence": -5.167, "conduction": -3.675}, "HSE06_with_spin_orbit_shift": {"valence": -5.002, "conduction": -3.675}}, "edges_in_this_cell's_zone": ["K", "K"], "gap_eV": 1.328, "least_direct_gap_eV": 1.328, "vacuum_rise_from_far_to_facing_side_eV": 0.0, "before_relaxing": {"symbols": ["Te", "Mo", "Te", "Te", "Mo", "Te", "Te", "Mo", "Te", "Te", "W", "Te"], "cell": [[7.1788, 0.0, 0.0], [-3.5894, 6.217023, 0.0], [0.0, 0.0, 17.58497]], "positions": [[0.0, 2.072341, 7.0], [0.0, 0.0, 8.792485], [0.0, 2.072341, 10.58497], [-1.7947, 5.180853, 7.0], [-1.7947, 3.108512, 8.792485], [-1.7947, 5.180853, 10.58497], [3.5894, 2.072341, 7.0], [3.5894, 0.0, 8.792485], [3.5894, 2.072341, 10.58497], [1.7947, 5.180853, 7.0], [1.7947, 3.108512, 8.792485], [1.7947, 5.180853, 10.58497]]}, "relaxed": {"symbols": ["Te", "Mo", "Te", "Te", "Mo", "Te", "Te", "Mo", "Te", "Te", "W", "Te"], "cell": [[7.085791, 0.0, 0.0], [-3.542896, 6.136475, 0.0], [0.0, 0.0, 17.594649]], "positions": [[-0.000804, 2.045028, 7.001864], [-3.540286, 6.134969, 8.797324], [-0.000804, 2.045028, 10.592785], [-1.771448, 5.113729, 7.0], [-1.771448, 3.071251, 8.797324], [-1.771448, 5.113729, 10.594649], [3.543699, 2.045028, 7.001864], [-0.00261, 6.134969, 8.797324], [3.543699, 2.045028, 10.592785], [1.771448, 5.114657, 7.001864], [1.771448, 3.068238, 8.797324], [1.771448, 5.114657, 10.592785]]}}, "alignment": "type I, with both carriers lowest in Mo₀.₇₅W₀.₂₅Te₂", "barriers_from_first_into_second_eV": {"electron": -0.192, "hole": -0.201}, "stack": {"principal_strains": [[0.0152, 0.0152], [-0.0145, -0.0145]], "spacing_A": 3.736, "rigid_binding_meV_per_A2": 17.32, "rise_of_second_sheet_by_the_dipole_eV": -0.044, "before_relaxing": {"symbols": ["Se", "W", "Se", "Se", "W", "Se", "Se", "W", "Se", "Se", "W", "Se", "Se", "W", "Se", "Se", "W", "Se", "Se", "W", "Se", "Se", "W", "Se", "Se", "W", "Se", "Se", "W", "Se", "Se", "W", "Se", "Se", "W", "Se", "Se", "W", "Se", "Te", "Mo", "Te", "Te", "Mo", "Te", "Te", "Mo", "Te", "Te", "W", "Te", "Te", "Mo", "Te", "Te", "Mo", "Te", "Te", "Mo", "Te", "Te", "W", "Te", "Te", "Mo", "Te", "Te", "Mo", "Te", "Te", "Mo", "Te", "Te", "W", "Te"], "cell": [[12.095058, 0.0, 0.0], [6.047529, 10.474629, 0.0], [0.0, 0.0, 24.357627]], "positions": [[10.699475, 8.325987, 7.0], [9.303891, 9.668888, 8.666989], [10.699475, 8.325987, 10.333978], [13.955836, 7.520246, 7.0], [12.560252, 8.863147, 8.666989], [13.955836, 7.520246, 10.333978], [5.11714, 6.714506, 7.0], [15.816614, 8.057407, 8.666989], [5.11714, 6.714506, 10.333978], [8.373502, 5.908765, 7.0], [6.977918, 7.251666, 8.666989], [8.373502, 5.908765, 10.333978], [11.629864, 5.103024, 7.0], [10.23428, 6.445925, 8.666989], [11.629864, 5.103024, 10.333978], [2.791168, 4.297284, 7.0], [13.490641, 5.640185, 8.666989], [2.791168, 4.297284, 10.333978], [6.047529, 3.491543, 7.0], [4.651945, 4.834444, 8.666989], [6.047529, 3.491543, 10.333978], [9.303891, 2.685802, 7.0], [7.908307, 4.028703, 8.666989], [9.303891, 2.685802, 10.333978], [12.560253, 1.880062, 7.0], [11.164669, 3.222963, 8.666989], [12.560253, 1.880062, 10.333978], [3.721557, 1.074321, 7.0], [2.325973, 2.417222, 8.666989], [3.721557, 1.074321, 10.333978], [6.977918, 0.26858, 7.0], [5.582334, 1.611481, 8.666989], [6.977918, 0.26858, 10.333978], [16.281809, 9.937468, 7.0], [8.838696, 0.805741, 8.666989], [16.281809, 9.937468, 10.333978], [7.443113, 9.131728, 7.0], [0.0, 0.0, 8.666989], [7.443113, 9.131728, 10.333978], [11.398051, 5.407314, 17.355763], [12.403572, 0.172571, 15.560303], [11.398051, 5.407314, 13.764842], [11.397136, 1.915772, 17.357627], [12.403573, 3.658971, 15.560303], [11.397136, 1.915772, 13.762978], [8.372914, 7.153877, 17.355763], [9.384263, 1.915771, 15.560303], [8.372914, 7.153877, 13.764842], [8.372914, 3.660751, 17.355763], [9.381293, 5.407314, 15.560303], [8.372914, 3.660751, 13.764842], [5.350522, 1.915771, 17.355763], [12.403572, 7.155657, 15.560303], [5.350522, 1.915771, 13.764842], [11.397136, 8.898857, 17.357627], [12.403573, 10.642057, 15.560303], [11.397136, 8.898857, 13.762978], [14.420443, 3.662335, 17.355763], [9.384263, 8.898857, 15.560303], [14.420443, 3.662335, 13.764842], [8.372914, 10.643837, 17.355763], [3.333764, 1.915771, 15.560303], [8.372914, 10.643837, 13.764842], [5.350522, 8.898857, 17.355763], [6.356043, 3.664114, 15.560303], [5.350522, 8.898857, 13.764842], [5.349607, 5.407315, 17.357627], [6.356044, 7.150514, 15.560303], [5.349607, 5.407315, 13.762978], [8.372914, 0.170792, 17.355763], [3.336734, 5.407314, 15.560303], [8.372914, 0.170792, 13.764842], [14.420443, 7.152294, 17.355763], [15.428822, 8.898857, 15.560303], [14.420443, 7.152294, 13.764842]]}, "relaxed": {"symbols": ["Se", "W", "Se", "Se", "W", "Se", "Se", "W", "Se", "Se", "W", "Se", "Se", "W", "Se", "Se", "W", "Se", "Se", "W", "Se", "Se", "W", "Se", "Se", "W", "Se", "Se", "W", "Se", "Se", "W", "Se", "Se", "W", "Se", "Se", "W", "Se", "Te", "Mo", "Te", "Te", "Mo", "Te", "Te", "Mo", "Te", "Te", "W", "Te", "Te", "Mo", "Te", "Te", "Mo", "Te", "Te", "Mo", "Te", "Te", "W", "Te", "Te", "Mo", "Te", "Te", "Mo", "Te", "Te", "Mo", "Te", "Te", "W", "Te"], "cell": [[12.095058, 0.0, 0.0], [6.047529, 10.474629, 0.0], [0.0, 0.0, 24.666311]], "positions": [[10.69886, 8.326717, 7.000503], [9.302181, 9.668707, 8.650086], [10.696318, 8.324669, 10.296222], [13.956667, 7.520295, 7.000227], [12.558992, 8.863958, 8.648446], [13.953878, 7.522569, 10.293409], [5.117071, 6.714942, 7.000644], [15.816647, 8.059194, 8.649366], [5.116478, 6.716465, 10.300217], [8.373025, 5.908694, 7.000447], [6.977479, 7.252037, 8.650548], [8.373636, 5.904858, 10.299873], [11.629473, 5.102195, 7.000044], [10.233331, 6.445255, 8.648167], [11.630961, 5.099901, 10.291962], [2.791594, 4.296993, 7.0], [13.49114, 5.640031, 8.647207], [2.79434, 4.300207, 10.296086], [6.047597, 3.491605, 7.000238], [4.653173, 4.835764, 8.649372], [6.048852, 3.492009, 10.303195], [9.304324, 2.685662, 7.000727], [7.909058, 4.027517, 8.649881], [9.305044, 2.683561, 10.301257], [12.5606, 1.879758, 7.000216], [11.166032, 3.220968, 8.648664], [12.563587, 1.880438, 10.298939], [3.721317, 1.073991, 7.000845], [2.326889, 2.416736, 8.64938], [3.722511, 1.07549, 10.301975], [6.977992, 0.269001, 7.000591], [5.581714, 1.611814, 8.650138], [6.975001, 0.26949, 10.301561], [16.281886, 9.937699, 7.000501], [8.838875, 0.805805, 8.650145], [16.279911, 9.938765, 10.301133], [7.442813, 9.131556, 7.000522], [0.000122, -0.000251, 8.650551], [7.442843, 9.130817, 10.301506], [11.399865, 5.407393, 17.664819], [0.308186, 0.172503, 15.84965], [11.397774, 5.409311, 14.041756], [11.39697, 1.915667, 17.666176], [12.402721, 3.658353, 15.851724], [11.393291, 1.916551, 14.033551], [8.371843, 7.155423, 17.664491], [9.383887, 1.916552, 15.850756], [8.372425, 7.157517, 14.034936], [8.371899, 3.659314, 17.664531], [9.380051, 5.408388, 15.851434], [8.369663, 3.660906, 14.03331], [5.35191, 1.915733, 17.66437], [12.404174, 7.15647, 15.852169], [5.353075, 1.915355, 14.031871], [11.396943, 8.898776, 17.666311], [6.357024, 0.167956, 15.851064], [11.400896, 8.901683, 14.035413], [2.324296, 3.663679, 17.664685], [9.384781, 8.899416, 15.850363], [2.32268, 3.660516, 14.038048], [2.324644, 0.167813, 17.664162], [3.334125, 1.915397, 15.850078], [2.324604, 0.16837, 14.033807], [5.351954, 8.898781, 17.66428], [6.355657, 3.663784, 15.850926], [5.352837, 8.897584, 14.03339], [5.349657, 5.407384, 17.66616], [6.355727, 7.15017, 15.849958], [5.349751, 5.403728, 14.03245], [8.372361, 0.172088, 17.66431], [3.337132, 5.405867, 15.851558], [8.373438, 0.172987, 14.033725], [14.419561, 7.150918, 17.66464], [15.430192, 8.899035, 15.849748], [14.422208, 7.148575, 14.039796]]}}, "notes_on_the_results": {"warnings": ["One barrier is too near zero for this method to settle the type of alignment."]}, "run_times": ["r²SCAN+rVV10 relaxation of a free sheet in VASP, on 10×10 k-points (3 atoms): 314 s on 16 vCPUs (Intel Xeon).", "r²SCAN and HSE06 bands of a free sheet in VASP, on 18×18 k-points (3 atoms): 209 s on 16 vCPUs (Intel Xeon).", "r²SCAN bands of a free sheet with spin–orbit coupling in VASP, on 36×36 k-points (3 atoms): 575 s on 16 vCPUs (AMD EPYC).", "r²SCAN+rVV10 relaxation of a free sheet in VASP, on 5×5 k-points (12 atoms): 1,678 s on 16 vCPUs (AMD EPYC).", "r²SCAN and HSE06 bands of a free sheet in VASP, on 6×6 k-points (12 atoms): 240 s on 60 vCPUs (AMD EPYC).", "r²SCAN bands of a free sheet with spin–orbit coupling in VASP, on 6×6 k-points (12 atoms): 184 s on 60 vCPUs (Intel Xeon).", "r²SCAN+rVV10 search for the stack's spacing in VASP, on 2×2 k-points (75 atoms): 2,044 s on 60 vCPUs (Intel Xeon).", "r²SCAN+rVV10 relaxation of the stack in VASP, on 2×2 k-points (75 atoms): 1,314 s on 60 vCPUs (Intel Xeon).", "r²SCAN+rVV10 energy and dipole of the stack in VASP, on 2×2 k-points (75 atoms): 577 s on 60 vCPUs (Intel Xeon).", "r²SCAN+rVV10 energy and dipole of the stack's lower sheet in VASP, on 2×2 k-points (39 atoms): 426 s on 60 vCPUs (AMD EPYC).", "r²SCAN+rVV10 energy and dipole of the stack's upper sheet in VASP, on 2×2 k-points (36 atoms): 442 s on 60 vCPUs (AMD EPYC)."]}